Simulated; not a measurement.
{"formula": "Bi2WO6", "space_group": "Pca2_1", "property": "relaxed structure and ground state", "method": {"name": "PBEsol", "program": "dft", "in_general": "The crystal is relaxed with density functional theory in a plane-wave PAW code, using PBEsol, a GGA functional, with spin. DFT starts from a learned potential's guess (PET-MAD or PET-OMat) where that lies near the starting structure, and from the starting structure too where the guess goes far. A few collinear magnetic orders are tried wherever a moment survives, and the relaxation keeps the starting symmetry unless such an order lowers it. All this is at 0 K, for perfectly ordered crystals, without zero-point energy, spin–orbit coupling, a Hubbard U or long-range dispersion forces.", "caveats": ["Spin–orbit coupling, which is left out, may narrow this gap. In our tests on 266 insulators with bismuth, pooled over methods from PBE and r²SCAN to hybrids and G₀W₀, it took 0.45 eV off the gap in the median, and up to 1.7."]}, "structure": {"cell": {"a": 5.451, "b": 16.515, "c": 5.455}, "sites": [["Bi", "4a", 0.0217, 0.0771, 0], ["Bi", "4a", 0.0225, 0.5772, 0.486], ["W", "4a", -0.0046, 0.7504, 0.0198], ["O", "4a", 0.0708, 0.1414, 0.5988], ["O", "4a", 0.077, 0.6425, 0.0842], ["O", "4a", 0.2108, 0.7697, 0.7764], ["O", "4a", 0.2222, 0.269, 0.8412], ["O", "4a", 0.2405, 0.9989, 0.2774], ["O", "4a", 0.2401, 0.4991, 0.7632]], "relaxed_in": "PBEsol", "starting_structure": "a measured one from the Crystallography Open Database", "before_relaxation": {"space_group": "Pca2_1", "cell": {"a": 5.434, "b": 16.432, "c": 5.456}, "sites": [["Bi", "4a", 0.0141, 0.0747, 0], ["Bi", "4a", 0.0261, 0.5803, 0.488], ["W", "4a", 0.0016, 0.7512, 0.015], ["O", "4a", 0.045, 0.1388, 0.595], ["O", "4a", 0.071, 0.6435, 0.078], ["O", "4a", 0.205, 0.7651, 0.771], ["O", "4a", 0.212, 0.265, 0.848], ["O", "4a", 0.238, 0.999, 0.282], ["O", "4a", 0.241, 0.5032, 0.773]]}}, "values": {"volume_Å3_per_atom": 13.64, "density_g_per_cm3": 9.44, "formation_energy_eV_per_atom": -1.767, "band_gap_eV": 2.03, "least_direct_gap_eV": 2.03, "magnetic_order": "none"}, "measured": ["Measured at 296 K: a = 5.434 Å, b = 16.432 Å and c = 5.456 Å (Okudera et al., Acta Crystallographica B, 2018; COD 2108252). The relaxed volume is 0.8% larger. In the measured cell, the relaxed fractional coordinates put every atom within 0.15 Å of its measured place."], "notes_on_the_results": {"notes": ["Relaxed Bi₂WO₆: space group Pca2_1, 36 atoms in the primitive cell, 13.64 Å³ per atom, 9.44 g/cm³", "Neighbours: Bi1 has 6 O at 2.20 to 2.52 Å. Bi2 has 7 O (6 at 2.20 to 2.50 and 1 at 2.97 Å) [2 more O at 3.45 to 3.48 Å]. W has 6 O (4 at 1.80 to 1.87 and 2 at 2.14 to 2.15 Å) [WO₆ octahedron, uneven bonds, angles 81 to 100°]. O1 and O2 have 1 W at 1.87 Å and 2 Bi at 2.45 to 2.52 Å. O3 has 2 W at 1.80 and 2.15 Å (160° apart). O4 has 2 W at 1.81 and 2.14 Å (151° apart) and 1 Bi at 2.97 Å. O5 and O6 have 4 Bi at 2.20 to 2.50 Å. The shortest Bi–Bi distance is 3.69 Å, W–W 3.82 Å and Bi–W 3.83 Å.", "DFT ends in this structure both from the starting structure and from a learned potential's guess.", "Formation energy: −1.767 eV per atom, from rhombohedral Bi (space group R-3m), bcc W (space group Im-3m) and O₂ molecules.", "Magnetism: no moments survive from a start with parallel spins.", "Band gap (PBEsol): 2.03 eV, direct, at Γ. Spin–orbit coupling, which is left out, may narrow this gap. In our tests on 266 insulators with bismuth, pooled over methods from PBE and r²SCAN to hybrids and G₀W₀, it took 0.45 eV off the gap in the median, and up to 1.7."]}, "run_times": {"this_calculation": ["The learned potential PET-MAD, first guess at the structure, which DFT may not use (36 atoms): 10 s on 4 vCPUs (AMD EPYC).", "PBEsol single point, 2 runs (36 atoms, 18 k-points, spin-polarised): 1.7 min each on 4 vCPUs (AMD EPYC).", "PBEsol single point (36 atoms, 100 k-points): 22 s on 16 vCPUs (AMD EPYC).", "PBEsol relaxation (36 atoms, 18 k-points, 9 steps): 28 s on 16 vCPUs (AMD EPYC).", "PBEsol relaxation (36 atoms, 12 k-points, 8 steps): 57 s on 4 vCPUs (AMD EPYC).", "PBEsol single point with band energies (36 atoms, 18 k-points, bands at 47 k-points): 47 s on 16 vCPUs (AMD EPYC).", "PBEsol single point with band energies (36 atoms, 18 k-points, bands at 4 k-points): 27 s on 4 vCPUs (AMD EPYC).", "Together these used 46 vCPU-minutes."]}}